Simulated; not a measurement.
{"material": "amorphous Ge₀.₉Al₀.₁O₁.₉₅ on 4H-SiC", "family": "amorphous insulators on GaN and silicon carbide", "design": {"channel": "4H-SiC", "host": "Ge", "guest": "Al", "share": 0.1, "nitrogen": 0}, "what": "one cell of amorphous Ge₀.₉Al₀.₁O₁.₉₅", "formula": "Al4Ge35O76", "method": "Quenched from the melt with the learned potential PET-MAD, which also gave the vibrations, and relaxed with its cell in r²SCAN (our DFT code). The gap with vibrations is from one snapshot, so its difference from the gap at rest is noisy. A gap is at Γ. It passes over one filled level for every 20 anions, and up to as many empty ones that are spread over fewer than ten atoms. The optical permittivity is from r²SCAN in VASP.", "check_against_measurements": {"summary": "Barriers for holes were compared with 18 photoemission values from three groups, mostly of simple oxides on GaN. A change of insulator within one group's values was 0.63 eV off, against 1.03 eV for predicting no change, but among the metal oxides alone it was hardly better than predicting no change. Barriers for electrons failed the same check (1.6 eV off, no better than no change), and oxynitrides, the interface's own dipole and the other properties are unchecked.", "properties": {"barrier for holes": {"bar": "missed, with an error in a change of 0.63 eV, where 0.5 was allowed and predicting no change gives 1.03", "least_change_taken_as_resolved": "0.65 eV"}}, "failed": {"barrier for electrons": "an error in a change of 1.63 eV, against a bar of 0.50 and 1.60 for predicting no change"}}, "caveats": ["The hybrid's gaps of these glasses can miss those of real films by about 2 eV either way. Silica's is 9.9 eV against a measured 8.9 (Afanas'ev and Stesmans, 2000), and MgO's barriers on GaN are 2.3 eV for holes and 0.1 for electrons, against a measured 1.2 and 2.8 (Supardan and colleagues, 2019)."], "caution": "Some of these results are doubtful; see the notes after them.", "quench_ps": 13.8, "partly_crystallised": false, "density_g_cm3": 3.681, "optical_permittivity_zz": 2.63, "gap_ev": {"r2scan": 3.42, "hse06": 4.618, "dielectric_dependent_pbe0": 6.753, "dielectric_dependent_pbe0_with_vibrations": 6.461}, "cations": {"Al": {"anions_around": 4.0, "median_bond_angstrom": 1.747}, "Ge": {"anions_around": 4.057, "median_bond_angstrom": 1.75}}, "largest_force_left_ev_angstrom": 0.036, "structure_from_learned_potential": {"lattice_angstrom": [[12.062, 0.0, 0.0], [0.0, 12.062, 0.0], [0.0, 0.0, 12.062]], "sites_fractional": [["Ge", 0.2957, 0.3709, 0.0122], ["Ge", 0.6763, 0.0253, 0.3303], ["Ge", 0.0589, 0.536, 0.619], ["Al", 0.9573, 0.379, 0.4361], ["Ge", 0.9096, 0.6186, 0.3094], ["O", 0.0166, 0.0347, 0.5512], ["O", 0.1006, 0.0297, 0.9802], ["O", 0.6916, 0.6857, 0.0323], ["Ge", 0.1134, 0.188, 0.3053], ["O", 0.456, 0.7698, 0.8155], ["O", 0.8034, 0.6747, 0.3917], ["O", 0.7365, 0.9077, 0.3955], ["Ge", 0.8245, 0.435, 0.1166], ["O", 0.2416, 0.4164, 0.4748], ["O", 0.2341, 0.74, 0.6821], ["O", 0.9832, 0.426, 0.5659], ["O", 0.5006, 0.5767, 0.961], ["O", 0.5697, 0.5209, 0.1794], ["O", 0.0519, 0.1349, 0.1849], ["Al", 0.2116, 0.7313, 0.5389], ["O", 0.102, 0.5204, 0.9291], ["Ge", 0.893, 0.2477, 0.8229], ["Al", 0.0448, 0.7783, 0.1597], ["Ge", 0.5134, 0.8643, 0.7214], ["O", 0.7119, 0.4532, 0.0272], ["O", 0.5114, 0.9909, 0.7893], ["Ge", 0.9536, 0.6794, 0.8273], ["O", 0.3071, 0.1182, 0.8703], ["O", 0.4937, 0.8553, 0.094], ["Ge", 0.7546, 0.0572, 0.8935], ["O", 0.1537, 0.237, 0.6047], ["Ge", 0.1976, 0.6001, 0.0064], ["Ge", 0.4541, 0.7909, 0.4758], ["O", 0.4508, 0.8797, 0.5924], ["O", 0.1757, 0.8609, 0.485], ["O", 0.8202, 0.2978, 0.4614], ["O", 0.4875, 0.2235, 0.796], ["Ge", 0.4518, 0.1001, 0.8658], ["O", 0.8491, 0.5773, 0.1649], ["Ge", 0.8354, 0.6833, 0.0493], ["O", 0.9181, 0.2006, 0.6754], ["Ge", 0.6389, 0.2711, 0.7844], ["O", 0.1677, 0.4663, 0.6886], ["Ge", 0.4971, 0.7961, 0.2269], ["Ge", 0.1903, 0.032, 0.8669], ["O", 0.2553, 0.9012, 0.857], ["O", 0.8488, 0.7798, 0.8164], ["O", 0.6727, 0.2297, 0.6428], ["O", 0.6555, 0.1603, 0.8833], ["Ge", 0.3305, 0.1849, 0.1781], ["Ge", 0.7818, 0.8608, 0.7194], ["O", 0.7781, 0.3297, 0.8099], ["O", 0.8123, 0.3448, 0.2266], ["O", 0.4729, 0.5119, 0.4047], ["O", 0.2373, 0.2538, 0.267], ["O", 0.5752, 0.4032, 0.7835], ["Ge", 0.8832, 0.9652, 0.5043], ["O", 0.4134, 0.5418, 0.7447], ["O", 0.3503, 0.4382, 0.2579], ["O", 0.2829, 0.6703, 0.9006], ["O", 0.9374, 0.4866, 0.3461], ["O", 0.1605, 0.3174, 0.0266], ["O", 0.0138, 0.7071, 0.2821], ["O", 0.0239, 0.2661, 0.3805], ["O", 0.897, 0.608, 0.9416], ["O", 0.2725, 0.0626, 0.1297], ["O", 0.073, 0.7528, 0.8647], ["O", 0.4878, 0.0711, 0.0065], ["Ge", 0.5761, 0.974, 0.0666], ["Ge", 0.0948, 0.9625, 0.4362], ["Ge", 0.6917, 0.7641, 0.3815], ["O", 0.8546, 0.8558, 0.5935], ["O", 0.624, 0.992, 0.202], ["O", 0.2938, 0.5086, 0.0624], ["O", 0.3306, 0.3797, 0.8747], ["O", 0.1669, 0.0708, 0.3768], ["O", 0.9596, 0.9266, 0.3869], ["Ge", 0.2066, 0.7746, 0.8135], ["Ge", 0.4294, 0.3927, 0.7691], ["Ge", 0.4515, 0.545, 0.2613], ["Ge", 0.228, 0.359, 0.6108], ["O", 0.4517, 0.1455, 0.245], ["O", 0.615, 0.2991, 0.3336], ["O", 0.9366, 0.3806, 0.0478], ["O", 0.1402, 0.6948, 0.0899], ["O", 0.0171, 0.3167, 0.8416], ["O", 0.4614, 0.8691, 0.3486], ["O", 0.7009, 0.9609, 0.9882], ["O", 0.4101, 0.6791, 0.2235], ["O", 0.6478, 0.8136, 0.7025], ["O", 0.9125, 0.792, 0.0931], ["O", 0.4145, 0.2742, 0.4402], ["Ge", 0.5097, 0.2013, 0.3637], ["Ge", 0.7991, 0.2057, 0.5824], ["Al", 0.0623, 0.1387, 0.6483], ["Ge", 0.7534, 0.264, 0.3271], ["O", 0.3664, 0.3413, 0.6499], ["O", 0.3814, 0.2775, 0.0782], ["O", 0.7795, 0.125, 0.2996], ["O", 0.7912, 0.0755, 0.5212], ["O", 0.3428, 0.704, 0.4806], ["O", 0.6359, 0.7519, 0.2487], ["O", 0.8793, 0.1331, 0.912], ["Ge", 0.3654, 0.4075, 0.4028], ["Ge", 0.4267, 0.6345, 0.8501], ["O", 0.5904, 0.7315, 0.4786], ["O", 0.781, 0.9983, 0.7636], ["Ge", 0.6144, 0.562, 0.0478], ["O", 0.1047, 0.6338, 0.5257], ["Ge", 0.1301, 0.029, 0.1212], ["Ge", 0.0524, 0.3884, 0.9625], ["O", 0.58, 0.0871, 0.4206], ["O", 0.9643, 0.5943, 0.7149], ["O", 0.1018, 0.0627, 0.7604], ["O", 0.1036, 0.9057, 0.1866]]}, "structure_after_r2scan": {"lattice_angstrom": [[11.753, -0.086, 0.098], [-0.086, 12.133, 0.248], [0.098, 0.248, 12.236]], "sites_fractional": [["Ge", 0.3007, 0.3765, 0.0033], ["Ge", 0.6734, 0.0239, 0.3283], ["Ge", 0.0551, 0.5246, 0.6318], ["Al", 0.9664, 0.3758, 0.4372], ["Ge", 0.9103, 0.614, 0.3088], ["O", 0.0183, 0.0373, 0.5566], ["O", 0.0897, 0.0319, 0.9932], ["O", 0.6879, 0.693, 0.0361], ["Ge", 0.1187, 0.1864, 0.3055], ["O", 0.4825, 0.777, 0.8159], ["O", 0.8088, 0.6764, 0.3918], ["O", 0.7368, 0.9084, 0.3968], ["Ge", 0.8231, 0.4387, 0.1153], ["O", 0.2383, 0.4152, 0.4788], ["O", 0.2512, 0.7571, 0.687], ["O", 0.9891, 0.4188, 0.5653], ["O", 0.5001, 0.5787, 0.951], ["O", 0.5632, 0.5222, 0.1729], ["O", 0.0499, 0.1268, 0.1962], ["Al", 0.2111, 0.7337, 0.5515], ["O", 0.1026, 0.5249, 0.9254], ["Ge", 0.8867, 0.2462, 0.8253], ["Al", 0.0512, 0.7772, 0.159], ["Ge", 0.5054, 0.882, 0.7141], ["O", 0.7109, 0.4601, 0.0256], ["O", 0.4545, 0.9994, 0.7709], ["Ge", 0.9364, 0.6604, 0.8213], ["O", 0.2965, 0.1205, 0.8871], ["O", 0.4929, 0.8572, 0.1012], ["Ge", 0.7693, 0.0395, 0.8819], ["O", 0.1589, 0.231, 0.6115], ["Ge", 0.1983, 0.6008, 0.0037], ["Ge", 0.4535, 0.7883, 0.4793], ["O", 0.4448, 0.8804, 0.586], ["O", 0.1766, 0.8621, 0.4922], ["O", 0.8286, 0.2923, 0.4591], ["O", 0.4935, 0.2256, 0.8221], ["Ge", 0.4424, 0.0972, 0.8699], ["O", 0.8454, 0.5774, 0.1689], ["Ge", 0.8346, 0.6886, 0.0568], ["O", 0.9129, 0.1996, 0.6804], ["Ge", 0.6346, 0.2648, 0.7727], ["O", 0.1714, 0.4575, 0.6935], ["Ge", 0.4957, 0.7942, 0.232], ["Ge", 0.1783, 0.032, 0.8781], ["O", 0.2359, 0.8988, 0.8714], ["O", 0.8097, 0.7243, 0.7813], ["O", 0.6698, 0.2531, 0.6282], ["O", 0.6759, 0.1169, 0.8039], ["Ge", 0.3369, 0.1893, 0.1695], ["Ge", 0.789, 0.8523, 0.7187], ["O", 0.7654, 0.3225, 0.8236], ["O", 0.8082, 0.3426, 0.2219], ["O", 0.4756, 0.5063, 0.4009], ["O", 0.2402, 0.256, 0.254], ["O", 0.5796, 0.4035, 0.7623], ["Ge", 0.8815, 0.9686, 0.5063], ["O", 0.423, 0.5637, 0.7325], ["O", 0.341, 0.4415, 0.2619], ["O", 0.2814, 0.6752, 0.894], ["O", 0.9329, 0.4818, 0.3486], ["O", 0.1634, 0.3171, 0.0134], ["O", 0.0249, 0.6946, 0.2771], ["O", 0.0344, 0.2678, 0.3802], ["O", 0.8969, 0.613, 0.9541], ["O", 0.2772, 0.0661, 0.1293], ["O", 0.0495, 0.7555, 0.8319], ["O", 0.4996, 0.0696, 0.001], ["Ge", 0.5825, 0.9715, 0.0677], ["Ge", 0.1008, 0.9687, 0.4453], ["Ge", 0.6943, 0.7644, 0.3848], ["O", 0.8613, 0.8526, 0.5921], ["O", 0.6354, 0.9957, 0.1971], ["O", 0.2925, 0.5081, 0.0625], ["O", 0.3382, 0.4047, 0.8691], ["O", 0.179, 0.0749, 0.3822], ["O", 0.964, 0.9394, 0.3908], ["Ge", 0.1949, 0.7794, 0.811], ["Ge", 0.4339, 0.4171, 0.7579], ["Ge", 0.448, 0.545, 0.2608], ["Ge", 0.23, 0.3551, 0.614], ["O", 0.4615, 0.1569, 0.2373], ["O", 0.6158, 0.2978, 0.3487], ["O", 0.9404, 0.3858, 0.0517], ["O", 0.1386, 0.7026, 0.0722], ["O", 0.0101, 0.3227, 0.8404], ["O", 0.462, 0.8656, 0.3503], ["O", 0.7039, 0.9539, 0.9848], ["O", 0.4045, 0.6792, 0.2273], ["O", 0.6509, 0.8861, 0.6901], ["O", 0.9128, 0.7952, 0.1011], ["O", 0.4023, 0.266, 0.4364], ["Ge", 0.5053, 0.1984, 0.3642], ["Ge", 0.7965, 0.2051, 0.5825], ["Al", 0.0586, 0.1359, 0.6551], ["Ge", 0.7564, 0.2637, 0.3308], ["O", 0.3733, 0.3477, 0.6509], ["O", 0.3895, 0.2842, 0.0682], ["O", 0.7818, 0.1254, 0.3089], ["O", 0.7849, 0.0721, 0.5354], ["O", 0.3397, 0.6992, 0.4864], ["O", 0.6372, 0.7503, 0.2549], ["O", 0.8757, 0.1346, 0.9197], ["Ge", 0.3629, 0.4037, 0.4029], ["Ge", 0.429, 0.6462, 0.8427], ["O", 0.5925, 0.7303, 0.4858], ["O", 0.8476, 0.9525, 0.7996], ["Ge", 0.6109, 0.5668, 0.0428], ["O", 0.0964, 0.6405, 0.5551], ["Ge", 0.131, 0.0281, 0.1289], ["Ge", 0.0515, 0.3908, 0.9565], ["O", 0.5698, 0.0777, 0.4158], ["O", 0.9576, 0.5524, 0.7377], ["O", 0.0914, 0.0642, 0.7717], ["O", 0.1142, 0.9002, 0.1916]]}, "notes_on_the_results": {"known_limit": "Against 12 measured cases on GaN and SiC, ten of this method's conduction edges were within about 0.8 eV, as often high as low. MgO's was about 3 eV too low, and that of an oxide of Al and Ti 1.5 eV too high. So a change in the barrier for electrons between insulators was no better than predicting none. "}, "run_times": ["r²SCAN and HSE06 on the channel's crystal in our DFT code (8 atoms): 8 s on 16 vCPUs (Intel Xeon).", "melt, quench and vibrations of the glass with PET-MAD, 6 runs (115 atoms): 907 to 3,920 s each on 4 vCPUs (AMD EPYC, Intel Xeon).", "r²SCAN relaxation of the glass in our DFT code, 6 runs (115 atoms): 128 to 476 s each on 16 vCPUs (AMD EPYC, Intel Xeon).", "levels of the glass in our DFT code, once with HSE06 and twice with dielectric-dependent PBE0, 6 runs (115 atoms): 392 to 1,211 s each on 16 vCPUs (AMD EPYC).", "melt and quench of the insulator on the channel with PET-MAD, 10 runs (289 atoms): 684 to 1,157 s each on 16 vCPUs (AMD EPYC, Intel Xeon).", "r²SCAN relaxation of the stack in our DFT code, 10 runs (385 atoms): 258 to 454 s each on 16 vCPUs (AMD EPYC, Intel Xeon)."]}